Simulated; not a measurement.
{"formula": "Ti2SnC", "space_group": "R-3m", "property": "relaxed structure and formation energy", "method": {"name": "r²SCAN", "program": "dft", "known_error": "On alloys and other crystals with few anions or none in our tests, it missed measured formation enthalpies by 0.05 eV per atom and volumes by 1.5% on average. Its competing phases and elements may have used any of our builds. Put on one zero, their energies agreed within 0.13 meV per atom in nine of ten, but about one magnetic run in fifty ended in another state."}, "notes": ["A learned potential took the relaxation's first steps, and DFT finished it. No distortion of lower symmetry was looked for, except any that an order of spins or orbitals brings, so the crystal may be unstable against one.", "The values with spin–orbit coupling rest on a further run, with no atom moved. All the others leave it out.", "The hull is built from a list of measured and predicted phases of these elements, in the same method. Most of those were relaxed by a learned potential and then loosely by DFT, which in a few left the potential's cell as it was.", "In our tests the cohesive energies of 22 transition metals missed by 0.4 eV per atom on average, and a compound carries its elements' errors in proportion.", "The states at the Fermi level are averaged over about 0.1 eV.", "r²SCAN puts grey tin, the reference for Sn, about 0.1 eV per atom too far below white tin, the metal (against the real difference in Mehl et al., arXiv:2010.07168). So a metal's formation energy can be about 0.1 eV too high for each Sn atom, as our fit to measured intermetallics also finds, with a wide scatter. That changes its energy above the hull only where elemental Sn is a competing phase."], "values": {"formation_energy_eV_per_atom": -0.75, "energy_above_hull_meV_per_atom": 50, "cohesive_energy_eV_per_atom": 5.81, "band_gap_eV": 0.0, "states_at_fermi_level_per_eV_per_atom": 0.56, "unenhanced_sommerfeld_coefficient_mJ_per_K2_per_mol_of_atoms": 1.31, "density_g_per_cm3": 6.23, "volume_Å3_per_atom": 15.08, "magnetic_order": "none", "formation_energy_with_spin_orbit_eV_per_atom": -0.75, "band_gap_with_spin_orbit_eV": 0.0, "states_at_fermi_level_with_spin_orbit_per_eV_per_atom": 0.56, "dimensions_of_bonding": 3, "is_polar": false, "nearest_neighbours_Å": {"Ti–C": 2.13, "Ti–Sn": 2.99}, "neighbours": {"Ti": "3 C at 2.13 Å, 9 Ti (3 at 2.85 and 6 at 3.17 Å) and 3 Sn at 2.99 Å", "Sn": "6 Ti at 2.99 Å and 6 Sn at 3.17 Å [cuboctahedron]", "C": "6 Ti at 2.13 Å [CTi₆ octahedron, angles 84 to 96°]"}, "lowest_mixture_of_other_formulas": [{"formula": "Ti3SnC2", "space_group": "P6_3/mmc", "share_of_atoms": 0.75, "formation_energy_eV_per_atom": -0.892, "structure_is_from": "the Materials Project"}, {"formula": "Ti6Sn5", "space_group": "P6_3/mmc", "share_of_atoms": 0.172, "formation_energy_eV_per_atom": -0.397, "structure_is_from": "the Materials Project"}, {"formula": "Ti2Sn3", "space_group": "Cmce", "share_of_atoms": 0.078, "formation_energy_eV_per_atom": -0.303, "structure_is_from": "the Materials Project"}], "energy_above_that_mixture_meV_per_atom": 11}, "measured": ["Measured on Ti2SnC (211 MAX phase, P63/mmc): density 6.36 g/cm³ (theoretical density from lattice parameters)."], "structure": {"cell": {"a": 3.175, "c": 20.735}, "sites": [["Ti", "6c", 0, 0, 0.2193], ["Sn", "3a", 0, 0, 0], ["C", "3b", 0, 0, 0.5]], "relaxed_in": "r²SCAN", "before_relaxation": {"source": "a calculated one from the Alexandria database", "space_group": "R-3m", "cell": {"a": 3.186, "c": 20.864}, "sites": [["Ti", "6c", 0, 0, 0.2192], ["Sn", "3a", 0, 0, 0], ["C", "3b", 0, 0, 0.5]]}}, "notes_on_the_results": {"notes": ["Through its 3 C, Ti shares edges with 3 Ti, and corners with 9 Ti (Ti–C–Ti 96 to 180°). That count leaves out Sn.", "The formation energy is relative to ω-Ti (lower in r²SCAN than its usual form), grey Sn and graphite.", "The crystal lies 50 meV per atom above another structure of this formula, one from the Materials Project in space group P6_3/mmc. That structure has a formation energy of −0.800 eV per atom and 14.9 Å³ per atom, and is listed with 8 atoms in its primitive cell. On its own mesh of k-points, that structure's gap is zero in r²SCAN. The Materials Project or the COD lists a sample in that space group.", "No lower state came from starting with parallel or opposed spins."]}, "run_times": {"relaxation_and_ground_state": ["The learned potential PET-MAD, first guess at the structure, which DFT may not use (4 atoms): 12 s on 4 vCPUs (Intel Xeon).", "r²SCAN single point, 9 runs: from 6 s (4 atoms, 578 k-points, light settings) to 12 s (8 atoms, 289 k-points, spin-polarised, light settings) on 4 vCPUs (Intel Xeon), summing to 85 s.", "r²SCAN single point, 2 runs (8 atoms, 392 k-points, spin-polarised, light settings): 9 to 16 s each on 16 vCPUs (Intel Xeon).", "r²SCAN relaxation (4 atoms, 722 k-points, 6 steps): 14 s on 4 vCPUs (Intel Xeon).", "r²SCAN relaxation (4 atoms, 4,096 k-points, 5 steps): 15 s on 16 vCPUs (Intel Xeon).", "r²SCAN single point with band energies (4 atoms, 800 k-points, bands at 391 k-points): 18 s on 4 vCPUs (Intel Xeon).", "r²SCAN single point with density of states (4 atoms, 2,700 k-points): 20 s on 4 vCPUs (Intel Xeon).", "r²SCAN+SOC single point with density of states (4 atoms, 2,700 k-points): 16 s on 16 vCPUs (Intel Xeon).", "Together these used 25 vCPU-minutes."]}}